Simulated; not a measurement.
{"formula": "CsAlF4", "space_group": "Pnma", "property": "relaxed structure and formation energy", "method": {"name": "r²SCAN", "program": "dft", "known_error": "On oxides and halides in our tests, it missed measured formation enthalpies by 0.07 eV per atom and volumes by 1% on average. Its competing phases and elements may have used any of our builds. Put on one zero, their energies agreed within 0.13 meV per atom in nine of ten, but about one magnetic run in fifty ended in another state."}, "notes": ["A learned potential took the relaxation's first steps, and DFT finished it. No distortion of lower symmetry was looked for, except any that an order of spins or orbitals brings, so the crystal may be unstable against one.", "The hull is built from a list of measured and predicted phases of these elements, in the same method. Most of those were relaxed by a learned potential and then loosely by DFT, which in a few left the potential's cell as it was.", "A label such as Cs1 counts that element's sites, in the structure's order.", "The formation energy is relative to bcc Cs, fcc Al and F₂ molecules.", "A real form can lie above another if it is made at high pressure or temperature. DFT can also misrank two forms, as r²SCAN puts rutile above anatase, and hcp Co above bcc.", "The gap of a halide in r²SCAN is typically 25 to 35% too narrow, by our tests."], "values": {"formation_energy_eV_per_atom": -3.648, "energy_above_hull_meV_per_atom": 6, "cohesive_energy_eV_per_atom": 4.95, "band_gap_eV": 7.53, "gap_is_direct": true, "least_direct_gap_eV": 7.53, "density_g_per_cm3": 3.73, "volume_Å3_per_atom": 17.51, "magnetic_order": "none", "dimensions_of_bonding": 3, "is_polar": false, "nearest_neighbours_Å": {"Al–F": 1.75, "Cs–F": 2.93}, "neighbours": {"Cs1": "10 F at 2.93 to 3.64 Å [3 more F at 3.83 to 3.87 Å]", "Cs2": "10 F at 2.97 to 3.38 Å [3 more F at 3.61 to 3.66 Å]", "Cs3": "9 F (6 at 3.04 to 3.07 and 3 at 3.45 to 3.55 Å) [5 more F at 3.80 to 3.87 Å]", "Al1": "6 F (4 at 1.78 and 2 at 1.81 Å) [AlF₆ octahedron]", "Al2 and Al3": "6 F at 1.75 to 1.90 Å [AlF₆ octahedron, angles 84 to 99°]", "F1, F5 and F6": "2 Al at 1.78 to 1.90 Å (138 to 145° apart) and 1 Cs at 3.10 to 3.45 Å", "F2": "2 Al at 1.87 and 1.88 Å (148° apart)", "F3, F4 and F7": "1 Al at 1.75 to 1.78 Å and 4 Cs at 2.93 to 3.64 Å", "F8": "1 Al at 1.75 Å and 3 Cs (1 at 3.04, 1 at 3.09 and 1 at 3.29 Å)"}, "shortest_distances_of_other_pairs_Å": {"Al–Al": 3.37, "Cs–Al": 3.56}, "lowest_mixture_of_other_formulas": [{"formula": "Cs3Al2F9", "space_group": "P6_3/mmc", "share_of_atoms": 0.778, "formation_energy_eV_per_atom": -3.572}, {"formula": "AlF3", "space_group": "R-3c", "share_of_atoms": 0.222, "formation_energy_eV_per_atom": -3.87, "structure_is_from": "the Materials Project"}], "energy_above_that_mixture_meV_per_atom": -9}, "measured": ["Measured at an unlisted temperature: a = 10.558 Å, b = 6.750 Å and c = 17.595 Å (European Journal of Solid State Inorganic Chemistry 29, 371, 1992; COD 1000107). The relaxed volume is 0.5% larger. In the measured cell, the relaxed fractional coordinates put every atom within 0.10 Å of its measured place.", "Measured: volume 17.42 Å³/atom (diffraction)."], "structure": {"cell": {"a": 10.624, "b": 6.744, "c": 17.593}, "sites": [["Cs", "4c", 0.0733, 0.25, 0.2247], ["Cs", "4c", 0.1916, 0.25, 0.8177], ["Cs", "4c", 0.3795, 0.25, 0.0431], ["Al", "4a", 0, 0, 0], ["Al", "4c", 0.2402, 0.25, 0.4247], ["Al", "4c", 0.3014, 0.25, 0.6266], ["F", "4c", 0.0605, 0.25, 0.007], ["F", "4c", 0.2229, 0.25, 0.5312], ["F", "4c", 0.2887, 0.25, 0.3285], ["F", "4c", 0.4022, 0.25, 0.7071], ["F", "8d", 0.0867, 0.5616, 0.0836], ["F", "8d", 0.1322, 0.5616, 0.9422], ["F", "8d", 0.1316, 0.0568, 0.4148], ["F", "8d", 0.2092, 0.0529, 0.6594]], "relaxed_in": "r²SCAN", "before_relaxation": {"source": "a measured one from the Crystallography Open Database", "space_group": "Pnma", "cell": {"a": 10.558, "b": 6.75, "c": 17.595}, "sites": [["Cs", "4c", 0.0664, 0.25, 0.2286], ["Cs", "4c", 0.192, 0.25, 0.8179], ["Cs", "4c", 0.3776, 0.25, 0.0413], ["Al", "4a", 0, 0, 0], ["Al", "4c", 0.2374, 0.25, 0.4208], ["Al", "4c", 0.2937, 0.25, 0.6299], ["F", "4c", 0.0568, 0.25, 0.0081], ["F", "4c", 0.2254, 0.25, 0.5321], ["F", "4c", 0.29, 0.25, 0.3257], ["F", "4c", 0.3995, 0.25, 0.7109], ["F", "8d", 0.0845, 0.565, 0.081], ["F", "8d", 0.1314, 0.57, 0.9415], ["F", "8d", 0.1316, 0.07, 0.4144], ["F", "8d", 0.2037, 0.048, 0.6599]]}}, "notes_on_the_results": {"notes": ["Through its 6 F, Al1 shares corners with 6 Al (Al–F–Al 138 to 145°). Through their 6 F, Al2 and Al3 each share corners with 3 Al (Al–F–Al 144 to 148°). That count leaves out Cs.", "The crystal lies 6 meV per atom above another structure of this formula, a measured one (COD 7221224) in space group P-62m. That structure has a formation energy of −3.653 eV per atom and 16.0 Å³ per atom, and is listed with 18 atoms in its primitive cell. On its own mesh of k-points, that structure's gap is 8.1 eV in r²SCAN.", "The relaxed crystal is itself among the listed phases, one from the Materials Project, and the Materials Project or the COD lists a sample in its space group.", "No moments survive from a start with parallel spins.", "The band gap is direct, at Γ."]}, "run_times": {"relaxation_and_ground_state": ["The learned potential PET-MAD, first guess at the structure, which DFT may not use (72 atoms): 17 s on 4 vCPUs (AMD EPYC).", "r²SCAN single point, 2 runs (72 atoms): 31 s (8 k-points, spin-polarised) and 32 s (36 k-points) on 16 vCPUs (Intel Xeon).", "r²SCAN relaxation (72 atoms, 8 k-points, 5 steps): 36 s on 16 vCPUs (Intel Xeon).", "r²SCAN single point with band energies, 2 runs (72 atoms, 8 k-points): 19 s (bands at 4 k-points) and 51 s (bands at 28 k-points) on 16 vCPUs (Intel Xeon).", "Together these used 46 vCPU-minutes."]}}